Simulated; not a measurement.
{"formula": "CePd5Al2", "space_group": "I4/mmm", "property": "Bader charges", "method": {"name": "r²SCAN, with Bader's analysis of the density", "program": "our DFT code", "known_error": "In our tests on over 100 crystals, our DFT code's and VASP's mean charges of an element differed by 0.01 e in the median, and by about 0.3 e at most, in perchlorates, where our DFT code's match a calculation with all the electrons."}, "notes": ["Sites are numbered by element in the order of the structure's list, and are given only where an element's atoms differ by 0.05 e or more.", "A Bader charge is not an oxidation state: in a salt it's usually smaller, and in an alloy it also counts how the atoms share the space.", "Our own script averages the atoms' charges, and gives any maximum of the density on a bond between two like atoms of a non-metal or metalloid to those atoms.", "Electrons between the atoms, as in an electride, count as an atom's unless the density has a maximum there.", "The remaining notes are on the crystal's structure and ground state.", "r²SCAN leaves the 4f electron of trivalent Ce at the Fermi level, which can make an insulator a metal. A partly filled 4f shell has several states in r²SCAN, and a calculation can end in one that is up to 0.1 eV per atom above the lowest.", "r²SCAN can give a metal moments that are too large, or that the real one lacks, and can choose the wrong order."], "values": {"mean_charges_e": {"Ce": 1.52, "Pd": -1.07, "Al": 1.92}, "charges_of_unlike_sites_e": {"Pd1": -0.56, "Pd2": -1.2}, "mean_basin_volumes_Å3": {"Ce": 17.9, "Pd": 20.0, "Al": 6.0}}, "structure": {"cell": {"a": 4.165, "c": 14.954}, "sites": [["Ce", "2a", 0, 0, 0], ["Pd", "2b", 0, 0, 0.5], ["Pd", "8g", 0, 0.5, 0.1467], ["Al", "4e", 0, 0, 0.2535]], "relaxed_in": "r²SCAN", "starting_structure": "a calculated one from the Materials Project"}, "ground_state": {"method": "r²SCAN", "program": "our DFT code", "energy_above_hull_meV_per_atom": 0, "magnetic_order": "ferromagnetic", "kind_of_order_is_decided_in_this_method": false}, "run_times": {"this_property": ["Our DFT code, r²SCAN single point with Bader charges, with its SCF unconverged (16 atoms, 392 k-points, spin-polarised): 7.0 min on 16 vCPUs (Intel Xeon).", "Our DFT code, r²SCAN single point with Bader charges (16 atoms, 392 k-points, spin-polarised): 4.2 min on 32 vCPUs (AMD EPYC).", "Together these used 4.1 vCPU-hours."]}}